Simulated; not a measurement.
{"formula": "RbCeHgTe3", "space_group": "Cmcm", "property": "band gap", "method": {"name": "HSE06, without phonons or spin–orbit coupling", "program": "dft", "known_error": "We have no test on such magnets, and in our tests on 44 magnetic insulators of 3d metals HSE06 missed the measured gap by 0.7 eV on average."}, "notes": ["Whether the gap is direct is judged in the zone of the magnetic cell, which is twice as large as the crystal's primitive cell and folds its bands.", "Spin–orbit coupling, which is left out, splits a partly filled f shell, and may change this gap markedly.", "The remaining notes are on the crystal's structure and ground state.", "r²SCAN leaves the 4f electron of trivalent Ce at the Fermi level, which can make an insulator a metal. A partly filled 4f shell has several states in r²SCAN, and a calculation can end in one that is up to 0.1 eV per atom above the lowest.", "r²SCAN+rVV10 can choose the wrong magnetic order, or give one to a crystal that really has none."], "structure": {"cell": {"a": 4.592, "b": 15.905, "c": 11.989}, "sites": [["Rb", "4c", 0, 0.2479, 0.25], ["Ce", "4a", 0, 0, 0], ["Hg", "4c", 0, 0.5405, 0.25], ["Te", "4c", 0, 0.9271, 0.25], ["Te", "8f", 0, 0.3646, 0.5532]], "relaxed_in": "r²SCAN+rVV10", "starting_structure": "a calculated one from the Open Quantum Materials Database"}, "values": {"band_gap_eV": 1.79, "gap_type": "direct", "least_direct_gap_eV": 1.79, "band_gap_with_spin_orbit_eV": null}, "ground_state": {"method": "r²SCAN+rVV10", "program": "dft", "energy_above_hull_meV_per_atom": 0, "band_gap_eV": 0.8, "band_gap_with_spin_orbit_eV": 0.75, "magnetic_order": "antiferromagnetic"}, "notes_on_the_results": {"notes": ["HSE06 with spin–orbit coupling isn't set up here for magnets. The change that the coupling makes in r²SCAN+rVV10 would leave a gap of 1.74 eV, but what it does to this partly filled shell there needn't hold in HSE06."]}, "run_times": {"this_property": ["HSE06 single point with band energies (24 atoms, 8 k-points, bands at 7 k-points, spin-polarised): 34 min on 32 vCPUs (Intel Xeon)."]}}